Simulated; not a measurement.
{"formula": "CuReF6", "space_group": "Cc", "property": "relaxed structure and formation energy", "method": {"name": "r²SCAN", "program": "dft", "known_error": "On oxides and halides in our tests, it missed measured formation enthalpies by 0.07 eV per atom and volumes by 1% on average. Its competing phases and elements may have used any of our builds. Put on one zero, their energies agreed within 0.13 meV per atom in nine of ten, but about one magnetic run in fifty ended in another state."}, "notes": ["A learned potential took the relaxation's first steps, and DFT finished it. No distortion of lower symmetry was looked for, except any that an order of spins or orbitals brings, so the crystal may be unstable against one.", "The values with spin–orbit coupling rest on a further run, with no atom moved and the spins started along c. All the others leave it out.", "The hull is built from a list of measured and predicted phases of these elements, in the same method. Most of those were relaxed by a learned potential and then loosely by DFT, which in a few left the potential's cell as it was.", "In our tests the cohesive energies of 22 transition metals missed by 0.4 eV per atom on average, and a compound carries its elements' errors in proportion.", "A label such as F1 counts that element's sites, in the structure's order.", "The formation energy is relative to fcc Cu, hcp Re and F₂ molecules.", "Our list of phases has no other structure of this formula, so none was compared.", "The magnetic orders were compared without spin–orbit coupling, which is strong on Re, and can change which is lowest.", "r²SCAN can choose the wrong magnetic order, or give one to a crystal that really has none."], "caution": "Some of these results are doubtful; see the notes after them.", "values": {"formation_energy_eV_per_atom": -2.137, "energy_above_hull_meV_per_atom": 0, "cohesive_energy_eV_per_atom": 4.23, "band_gap_eV": 0.37, "gap_is_direct": false, "least_direct_gap_eV": 0.44, "density_g_per_cm3": 6.02, "volume_Å3_per_atom": 12.54, "magnetic_order": "ferrimagnetic", "kind_of_order_is_decided_in_this_method": true, "net_moment_μB_per_formula_unit": 2.0, "formation_energy_with_spin_orbit_eV_per_atom": -2.13, "band_gap_with_spin_orbit_eV": 0.31, "dimensions_of_bonding": 3, "is_polar": true, "nearest_neighbours_Å": {"Re–F": 1.91, "Cu–F": 1.93}, "neighbours": {"Cu": "6 F at 1.93 to 2.23 Å [CuF₆ octahedron, uneven bonds, angles 84 to 102°]", "Re": "6 F at 1.91 to 1.97 Å [ReF₆ octahedron]", "F1, F2, F4 and F5": "1 Cu at 1.93 to 2.04 Å and 1 Re at 1.94 to 1.97 Å (Cu–F–Re 132 to 141°)", "F3 and F6": "1 Re at 1.91 to 1.92 Å and 1 Cu at 2.17 to 2.23 Å (Re–F–Cu 136 to 141°)"}, "shortest_distances_of_other_pairs_Å": {"Cu–Re": 3.59}, "lowest_mixture_of_other_formulas": [{"formula": "ReF4", "space_group": "P-1", "share_of_atoms": 0.625, "formation_energy_eV_per_atom": -2.279, "structure_is_from": "our own calculations"}, {"formula": "CuF2", "space_group": "P2_1/c", "share_of_atoms": 0.375, "formation_energy_eV_per_atom": -1.833, "structure_is_from": "the Materials Project"}], "energy_above_that_mixture_meV_per_atom": -26}, "structure": {"cell": {"a": 4.93, "b": 8.603, "c": 9.465, "beta": 90.9}, "sites": [["Cu", "4a", 0, 0.166, 0], ["Re", "4a", 0.0125, 0.4789, 0.7495], ["F", "4a", 0.1656, 0.3145, 0.8712], ["F", "4a", 0.1846, 0.3629, 0.3693], ["F", "4a", 0.2024, 0.0133, 0.3686], ["F", "4a", 0.3388, 0.4777, 0.6314], ["F", "4a", 0.3406, 0.1729, 0.1252], ["F", "4a", 0.3693, 0.1414, 0.6308]], "relaxed_in": "r²SCAN", "before_relaxation": {"source": "a calculated one from the Alexandria database", "space_group": "P-31c", "cell": {"a": 5.087, "c": 9.574}, "sites": [["Cu", "2c", "1/3", "2/3", 0.25], ["Re", "2b", 0, 0, 0], ["F", "12i", 0.0126, 0.3187, 0.1182]]}}, "notes_on_the_results": {"notes": ["The crystal's relaxation began in space group P-31c with 16 atoms in the primitive cell, and didn't keep that symmetry.", "Through its 6 F, Cu shares corners with 6 Re. Through its 6 F, Re shares corners with 6 Cu.", "The band gap is indirect, from a point near k = (0.15, 0, −0.48) to a point near k = (0.45, 0.03, 0.41). Both edges of the gap belong to the majority spin. The least direct gap within one spin lies at a point near k = (0.29, 0.04, −0.45). Here k is in the reciprocal axes of the conventional cell.", "Without a U, the gap in r²SCAN of a compound with moments on an open d shell can be several times too narrow."]}, "run_times": {"relaxation_and_ground_state": ["The learned potential PET-MAD, first guess at the structure, which DFT may not use (16 atoms): 15 s on 4 vCPUs (AMD EPYC).", "r²SCAN single point, 2 runs (16 atoms, spin-polarised): 27 s (75 k-points) and 64 s (108 k-points, light settings) on 4 vCPUs (Intel Xeon).", "r²SCAN relaxation, 5 runs (spin-polarised): from 22 s (16 atoms, 256 k-points, 6 steps) to 1.8 min (32 atoms, 54 k-points, 10 steps) on 16 vCPUs (Intel Xeon), summing to 5.9 min.", "r²SCAN single point, 8 runs (16 atoms, light settings): from 9 s (108 k-points) to 30 s (75 k-points, spin-polarised) on 4 vCPUs (Intel Xeon), summing to 2.4 min.", "r²SCAN single point, 15 runs (spin-polarised): from 12 s to 2.4 min (both of those: 32 atoms, 54 k-points, light settings) on 16 vCPUs, summing to 8.2 min.", "r²SCAN single point with band energies, 4 runs (16 atoms, spin-polarised): from 11 s (60 k-points, bands at 21 k-points) to 63 s (240 k-points, bands at 208 k-points) on 16 vCPUs (Intel Xeon), summing to 2.5 min.", "r²SCAN+SOC single point with band energies (16 atoms, 60 k-points, bands at 21 k-points): 58 s on 16 vCPUs (Intel Xeon).", "Together these used 5.0 vCPU-hours."]}}